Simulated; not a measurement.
{"formula": "La2AsTe", "space_group": "P4/mmm", "property": "optical response and colour of a metal", "method": {"name": "r²SCAN+rVV10", "program": "dft", "known_error": "In our tests on 21 metals, its reflectance near 633 nm missed the measured one by 4 percentage points in the median, but by 19 to 28 in copper, TiN and AuAl₂, and in an earlier test by 38 in VN."}, "notes": ["The spectrum is that of independent particles, without local fields or spin–orbit coupling. The free electrons' damping isn't calculated, but taken as 0.1 eV. The transitions between bands are smeared by 0.1 eV, and their lifetimes, which would smooth peaks and dips, are left out.", "A reflectance is a flat surface's at normal incidence, and the colour is that of its mirror reflection in daylight. They and ε are means over polarisations. The film is free-standing and has that mean ε, and the sunlight is AM1.5G. The sphere is far smaller than the wavelength, and a value for a range is a mean over photon energy.", "r²SCAN+rVV10 misplaces the f levels of La, so the transitions from or to them are unreliable.", "The lowest plasmon is taken as the first energy at which ε₁ rises through zero with an ε₂ under 2, or under 5 if that zero is sharp. The strongest peak of energy loss can lie far higher."], "structure": {"cell": {"a": 4.469, "c": 6.318}, "sites": [["La", "1a", 0, 0, 0], ["La", "1d", 0.5, 0.5, 0.5], ["As", "1b", 0, 0, 0.5], ["Te", "1c", 0.5, 0.5, 0]], "relaxed_in": "r²SCAN+rVV10", "starting_structure": "a calculated one from the Alexandria database"}, "values": {"unscreened_plasma_energy_of_free_electrons_eV": 4.03, "least_unscreened_plasma_energy_over_polarisations_eV": 3.98, "polarisation_of_plasmon_and_onset": "none, as they are those of the mean ε", "lowest_plasmon_eV": 1.28, "interband_onset_eV": null, "width_of_clear_window_above_plasmon_eV": 0.14, "reflectance_percent": {"450 nm": 29, "550 nm": 29, "633 nm": 26, "650 nm": 25}, "permittivity_at_633_nm": {"ε1": 6.9, "ε2": 4.6}, "interband_ε2": {"0.5 eV": 1.1, "0.75 eV": 2.3, "1 eV": 1.0, "1.25 eV": 0.58, "1.5 eV": 1.6, "2 eV": 4.6, "3 eV": 6.4, "5 eV": 8.8}, "colour_CIELAB": {"L*": 60, "a*": -3, "b*": -1, "C*": 3}, "sunlight_absorbed_by_an_opaque_piece_percent": 62, "daylight_through_a_10_nm_film_percent": 54, "width_of_hyperbolic_range_eV": 0.0, "absorption_of_a_small_sphere_in_water_um2_per_um3": {"400 to 700 nm": 11, "700 to 1350 nm": 16}, "mean_interband_ε2_from_800_to_2500_nm": 1.2}, "ground_state": {"method": "r²SCAN+rVV10", "program": "dft", "energy_above_hull_meV_per_atom": 74, "magnetic_order": "none"}, "notes_on_the_results": {"notes": ["The free electrons' plasma energy is 4.03 eV (4.1 across c and 4.0 along c). With the transitions between bands, the lowest plasmon lies at 1.28 eV, where the mean ε₁ rises through zero and ε₂, with the free electrons' part, is 1.3. By axis, the lowest plasmons are: 1.27 eV across c and 1.31 eV along c.", "Up to 8 eV, the mean ε₂ of the transitions between bands has local peaks of 2.8 at 0.8 eV, 10 at 5.6 eV and 6.6 at 7.0 eV. It is already over 1 at 0.3 eV, the lowest energy that is looked at, so no onset is given. But it falls under 1 higher up. Counting only energies below 5 eV, it stays there longest from 1.01 eV, and that stretch ends at 1.42 eV. It stays under 1 from the plasmon up to 1.42 eV, which is a clear window of 0.14 eV.", "Between 0.5 and 5 eV, a small sphere of it in water absorbs with its most prominent peak at 1.13 eV, where its cross-section for each volume is 74 μm² per μm³ and ε is −3.5 + 1.3i for the polarisation that absorbs most. The sphere's plasmon needs ε₁ near −3.5 and a small ε₂.", "From 5.61 eV to 5.80 eV, ε₁ is negative for one polarisation and positive for another. But to count as hyperbolic it has to be larger in size than ε₂ in both, and no such range is 0.05 eV wide. Within that stretch it comes nearest at 5.67 eV, where ε is 0.67 + 9.5i across c and −0.92 + 11i along c.", "The remaining notes are on the crystal's structure and ground state.", "The crystal lies 74 meV per atom above another structure of this formula, one from Alexandria in space group R-3m."]}, "run_times": {"this_property": ["r²SCAN+rVV10 single point with independent-particle optics (4 atoms, 490 k-points, 245-point k-mesh for the optics, 87 bands, k·p interpolation between the k-points): 55 s on 4 vCPUs (Intel Xeon)."]}}